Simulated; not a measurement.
{"formula": "Ca3TeO6", "space_group": "R-3", "property": "lattice thermal conductivity", "of": {"temperature_K": 300}, "method": {"name": "the phonons' Boltzmann equation with three-phonon, four-phonon and isotope scattering, and wave-like tunnelling between branches, on forces from r²SCAN", "program": "The DFT code, phono3py 4.13 and FourPhonon 1.3, with our own scripts for the force constants", "known_error": "In our test of r²SCAN near 300 K on 44 crystals that are bonded in three dimensions, it lay typically 13% above single crystals' measured values and 50% above polycrystals', and one in ten was off by a factor of 2."}, "notes": ["The crystal is taken as perfectly ordered, and any mixing of its elements on one kind of site, as in a solid solution, would usually lower the conductivity, and greatly if their masses differ widely.", "The conductivity is a mean over directions, for the perfect lattice as it is at 0 K, whether or not that survives to this temperature.", "The force constants were fitted to the forces in 70 randomly displaced supercells, with Born charges found by perturbation theory with r²SCAN.", "The strongest bonds set the cubic forces' share, which says little of a loosely held atom.", "The carriers' medians are weighted by the heat that each mode carries, and that of the free path needn't be the product of the other two. These medians follow whichever modes still carry the heat, so more scattering can raise them.", "Branches are counted from the lowest at each wavevector.", "The phonons' mesh has 375 wavevectors, and a listed mode's share of the heat is that of all its equivalent wavevectors together. The modes nearest Γ also stand for the longer waves that the mesh misses, so their shares, and those of the lowest frequencies, depend on the mesh.", "Tunnelling between branches is in the conductivity, and is left out of the shares of the heat and of the medians.", "An element's sites are numbered in the order in which the structure lists them.", "Wavevectors q are in the reciprocal axes of the conventional cell.", "The values leave out spin–orbit coupling.", "The remaining notes are on the crystal's structure and ground state.", "The gap in r²SCAN is typically 20 to 30% too narrow, by our tests."], "structure": {"cell": {"a": 9.392, "c": 11.05}, "sites": [["Ca", "18f", 0.0389, 0.2684, 0.2085], ["Te", "3a", 0, 0, 0], ["Te", "3b", 0, 0, 0.5], ["O", "18f", 0.0262, 0.1767, 0.8955], ["O", "18f", 0.0287, 0.1863, 0.4047]], "relaxed_in": "r²SCAN", "starting_structure": "a calculated one from the Open Quantum Materials Database"}, "values": {"conductivity_W_per_m_K": 8.9, "conductivity_by_axis_W_per_m_K": {"a": 9.2, "b": 9.2, "c": 8.5}, "isotopically_pure_conductivity_W_per_m_K": 9.0, "conductivity_in_100_nm_grains_W_per_m_K": 5.2, "conductivity_by_axis_within_one_100_nm_grain_W_per_m_K": {"a": 5.3, "b": 5.3, "c": 4.8}, "frequency_below_which_heat_is_carried_in_100_nm_grains_cm-1": {"50%": 85, "90%": 190}, "percent_of_heat_by_the_lowest_three_branches_in_100_nm_grains": 71, "lattice_thermal_diffusivity_mm2_per_s": 3.9, "isochoric_heat_capacity_MJ_per_m3_K": 2.27, "heat_carriers": {"median_free_path_nm": 62, "median_speed_km_per_s": 3.3, "median_lifetime_ps": 17, "percent_of_heat_capacity_that_carries_half_the_heat": 0.78}, "frequency_below_which_heat_is_carried_cm-1": {"50%": 66, "90%": 139}, "percent_of_heat_by_frequency_cm-1": {"0 to 25": 5, "25 to 50": 23, "50 to 75": 32, "75 to 100": 16, "100 to 125": 11, "125 to 150": 4, "150 to 175": 2, "175 to 200": 2, "200 to 225": 1, "over 225": 4}, "percent_of_heat_by_branch": {"1": 28, "2": 29, "3": 26, "4": 4, "5": 3, "6": 1, "7 to 60": 9}, "modes_that_carry_the_most_heat": [{"branch": 3, "at": "q = (1/5, 0, 0)", "equivalent_wavevectors": 6, "frequency_cm-1": 56, "speed_km_per_s": 6.6, "lifetime_ps": 30, "percent_of_heat": 7.1}, {"branch": 2, "at": "q = (1/5, 0, 0)", "equivalent_wavevectors": 6, "frequency_cm-1": 32, "speed_km_per_s": 3.9, "lifetime_ps": 53, "percent_of_heat": 4.3}, {"branch": 1, "at": "q = (1/5, 0, 0)", "equivalent_wavevectors": 6, "frequency_cm-1": 27, "speed_km_per_s": 3.3, "lifetime_ps": 68, "percent_of_heat": 4.0}, {"branch": 3, "at": "q = (0, 1/5, 1/5)", "equivalent_wavevectors": 6, "frequency_cm-1": 67, "speed_km_per_s": 6.4, "lifetime_ps": 21, "percent_of_heat": 3.6}, {"branch": 3, "at": "q = (1/5, 0, 1/5)", "equivalent_wavevectors": 6, "frequency_cm-1": 67, "speed_km_per_s": 6.3, "lifetime_ps": 17, "percent_of_heat": 2.9}, {"branch": 2, "at": "q = (1/5, 0, 1/5)", "equivalent_wavevectors": 6, "frequency_cm-1": 38, "speed_km_per_s": 3.8, "lifetime_ps": 44, "percent_of_heat": 2.7}, {"branch": 1, "at": "q = (0, 0, 1/5)", "equivalent_wavevectors": 2, "frequency_cm-1": 21, "speed_km_per_s": 3.4, "lifetime_ps": 150, "percent_of_heat": 2.4}, {"branch": 2, "at": "q = (0, 0, 1/5)", "equivalent_wavevectors": 2, "frequency_cm-1": 21, "speed_km_per_s": 3.4, "lifetime_ps": 150, "percent_of_heat": 2.4}], "heat_capacity_weighted_anharmonic_linewidth_percent_of_frequency": 1.4, "cubic_forces_at_classical_thermal_displacements_percent_of_harmonic": 14, "four_phonon_percent_of_heat_carrying_phonons_scattering": 3, "tunnelling_percent_of_conductivity": 4}, "ground_state": {"method": "r²SCAN", "program": "dft", "energy_above_hull_meV_per_atom": 0, "magnetic_order": "none"}, "notes_on_the_results": {"notes": ["The conductivity would be 3% higher without four-phonon scattering, and unchanged in the relaxation-time approximation.", "Our own correction for the longest sound waves, which phono3py's mesh samples poorly, gives 15% of the conductivity.", "The grains' walls are taken to scatter every phonon. The conductivity in grains includes 0.37 W/(m K) of tunnelling, which was calculated again with the walls' scattering added to the modes' widths. The values by axis within one grain include tunnelling.", "Tunnelling isn't calculated again for the mean values without four-phonon scattering and with one isotope of each element, but is held at 0.37 W/(m K).", "By the fitted force constants, the lowest optical mode at Γ is 129 cm⁻¹, with 54% of its kinetic energy on Te (29% on Te1 and 25% on Te2), 24% on Ca and 22% on O (14% on O1); and the lowest mode of the waves that double the cell, at q = (1/2, 0, 1/2), is 79 cm⁻¹, with 39% of its kinetic energy on Te (39% on Te2), 36% on Ca and 25% on O (21% on O2). A mode can be low because its atoms are heavy, so these shares needn't show which atom is held most loosely.", "A separate calculation of its harmonic spectrum, by frozen waves, found no imaginary mode at its own wavevectors."]}, "run_times": {"this_property": ["Drawing of randomly displaced supercells: 2 s on 4 vCPUs (AMD EPYC).", "r²SCAN single point, 68 runs: from 9 s (80 atoms, 4 k-points) to 23 s (100 atoms, 2×2×2 k-mesh) on 16 vCPUs (AMD EPYC), summing to 15 min.", "r²SCAN single point, 6 runs (60 atoms, 4 k-points): 13 to 17 s each on 4 vCPUs (AMD EPYC), summing to 92 s.", "r²SCAN DFPT permittivity and Born charges with their ground state (20 atoms, 32 k-points, further k-points of its own for the field's response): 12 s on 16 vCPUs (AMD EPYC).", "phono3py and FourPhonon, phonon Boltzmann transport with three-phonon scattering and randomly sampled four-phonon processes, after a fit of force constants to given forces (20 atoms, 375 three-phonon q-points): 5.8 min on 16 vCPUs (AMD EPYC).", "Together these used 5.7 vCPU-hours."]}}